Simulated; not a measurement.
{"formula": "Y3CuGa3Si2", "space_group": "P-62m", "property": "plasma frequency and Fermi velocity", "method": {"name": "r²SCAN", "program": "The DFT code and BoltzTraP2 26.3.1", "known_error": "In our tests on 28 metals, its plasma frequencies missed the measured ones by 13% in the median and were mostly too high, most of all in the magnets Fe and FeSn, at 1.7 and 2.6 times the measured."}, "notes": ["BoltzTraP2 interpolated the bands from 126 irreducible k-points. The sums over the Fermi surface are at 300 K, without spin–orbit coupling. The plasma frequency is Drude's, unscreened. All electrons are taken to have one mean free path λ, which isn't calculated. Correlations that make electrons heavier are left out."], "values": {"plasma_frequency_eV": 3.71, "rms_fermi_velocity_1e5_m_per_s": 5.43, "resistivity_times_mean_free_path_1e-16_ohm_m2": 20.3, "lowest_plasma_frequency_eV": 3.3, "highest_plasma_frequency_eV": 3.89, "resistivity_times_mean_free_path_along_best_axis_1e-16_ohm_m2": 18.3, "resistivity_times_mean_free_path_along_worst_axis_1e-16_ohm_m2": 25.8}, "structure": {"cell": {"a": 6.916, "c": 4.142}, "sites": [["Y", "3f", 0.4028, 0, 0], ["Cu", "1a", 0, 0, 0], ["Ga", "3g", 0.7603, 0, 0.5], ["Si", "2d", "1/3", "2/3", 0.5]], "relaxed_in": "r²SCAN", "starting_structure": "a calculated one from the Alexandria database"}, "ground_state": {"method": "r²SCAN", "program": "dft", "energy_above_hull_meV_per_atom": 120, "magnetic_order": "none"}, "notes_on_the_results": {"notes": ["The plasma frequency is 3.89 eV in the ab plane and 3.30 along c, with a root mean square of 3.71. On their own k-mesh, these sums have 0.34 states per eV and atom at the Fermi level.", "The resistivity times λ is 18.3 × 10⁻¹⁶ Ω m² in the ab plane and 25.8 along c, with a harmonic mean of 20.3."]}, "run_times": {"this_property": ["r²SCAN single point with band energies (9 atoms, 360 k-points, bands at 48 k-points): 20 s on 4 vCPUs (AMD EPYC).", "r²SCAN single point with band energies, 2 runs (9 atoms, 360 k-points): 9 s (bands at 126 k-points) and 18 s (bands at 320 k-points) on 16 vCPUs (AMD EPYC).", "BoltzTraP2, band interpolation and Boltzmann transport, 2 runs (9 atoms, 5 bands): 4 s (48 irreducible k-points) and 5 s (126 irreducible k-points) on 4 vCPUs (AMD EPYC).", "Together these used 9.1 vCPU-minutes."]}}